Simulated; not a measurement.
{"formula": "BaSiO3", "space_group": "P2_12_12_1", "property": "point defect", "of": {"defect": "Si vacancy"}, "method": {"name": "HSE06 supercell at one k-point, with the atoms relaxed from where r²SCAN left them after a search in PBEsol, and corrected for its size, with r²SCAN's changes of energy in a larger supercell of 160 atoms", "program": "VASP 6.6.1, with our DFT code for the band gap and the permittivities, and pydefect 0.10.1 for the correction", "known_error": "This sort of defect wasn't checked systematically, but donors' levels deeper than 0.1 eV were 0.3 eV from measured ones on average, and anion vacancies' 0.5 eV; those tests had no larger supercell and no relaxation in the hybrid."}, "notes": ["Charges from +2 to −4 were calculated, in a supercell of 80 atoms whose images lie 10.8 Å apart. There, at one mean-value k-point, away from Γ, VASP relaxed 58 defect structures with PBEsol, and then, with r²SCAN, the best at each charge that the defect held. A relaxation stops, often at its first step in the second functional, once it is predicted to gain under 4 meV more in the first or 8 meV in the second, and that gain is counted. One that runs out of steps may have up to 50 meV left. The size correction (after Kumagai and Oba) uses a static permittivity of 10.3 to 16.2 by axis.", "Each charge's spin was chosen at a k-point that splits degenerate levels, and in PBEsol unless another came close there, so a higher one may be the true one. Only the nearest neighbours are listed, so longer bonds may be left out.", "The remaining notes are on the crystal's structure and ground state.", "A real form can lie above another if it is made at high pressure or temperature. DFT can also misrank two forms, as r²SCAN puts rutile above anatase, and hcp Co above bcc.", "The gap in r²SCAN is typically 20 to 30% too narrow, by our tests."], "caution": "Some of these results are doubtful; see the notes after them.", "structure": {"cell": {"a": 4.589, "b": 5.618, "c": 12.475}, "sites": [["Ba", "4a", 0.229, 0.1867, 0.1426], ["Si", "4a", 0.1759, 0.8004, 0.9266], ["O", "4a", 0.1771, 0.2794, 0.5434], ["O", "4a", 0.2408, 0.0762, 0.904], ["O", "4a", 0.2436, 0.6141, 0.8329]], "relaxed_in": "r²SCAN", "starting_structure": "a calculated one from the Materials Project"}, "values": {"host_band_gap_eV": 6.39, "stable_charges": [2, 1, 0, -1, -2, -4], "transition_levels": [{"charges": "+2/+1", "above_valence_band_eV": 1.11, "below_conduction_band_eV": 5.28}, {"charges": "+1/0", "above_valence_band_eV": 1.99, "below_conduction_band_eV": 4.4}, {"charges": "0/-1", "above_valence_band_eV": 2.08, "below_conduction_band_eV": 4.31}, {"charges": "-1/-2", "above_valence_band_eV": 3.4, "below_conduction_band_eV": 2.99}, {"charges": "-2/-4", "above_valence_band_eV": 4.26, "below_conduction_band_eV": 2.13}], "capture_of_a_carrier": {"charge_before": -2, "captures": "hole", "zero_phonon_line_eV": 3.4, "relaxation_energy_eV": 2.0, "mean_phonon_energy_meV": null, "huang_rhys_factor": null, "classical_barrier_to_nonradiative_capture_eV": null, "emission_peak_if_radiative_eV": 1.4, "emission_width_at_300_K_eV": 0.88}}, "ground_state": {"method": "r²SCAN", "program": "our DFT code", "energy_above_hull_meV_per_atom": 15, "magnetic_order": "none"}, "notes_on_the_results": {"notes": ["VASP then relaxed the perfect cell and seven of the defect's structures in HSE06, on the same lattice. The perfect cell's atoms moved by up to 0.02 Å, which gained 0.02 eV, and the defect's structures were given the same moves beforehand. The valence-band top is the perfect cell's highest level, moved by r²SCAN's step from its k-point to the true top. The gap of 6.39 eV is HSE06's by our DFT code on r²SCAN's structure, plus the 0.01 eV by which relaxing widened it at the cell's k-point.", "With r²SCAN, VASP also relaxed the states that are stable or nearly so in a larger supercell, of 160 atoms whose images lie 14.5 Å apart, and corrected them likewise. That changed their energies by +0.09 eV at +2, +0.07 eV at +1, −0.13 eV at 0, +0.08 eV at −1, +0.06 eV at −2, +0.03 eV at −3 and −0.08 eV at −4. HSE06 wasn't run in that cell, and its energies at those charges are given the same changes. A still larger cell might move a level by up to as much again, either way.", "As the Fermi level rises through the gap, the defect's charge goes from +2 to +1, then 0, then −1, then −2, then −4. (+2/+1) lies 1.11 eV above the valence-band top and 5.28 eV below the conduction-band bottom. (+1/0) lies 1.99 eV above the valence-band top and 4.40 eV below the conduction-band bottom. (0/−1) lies 2.08 eV above the valence-band top and 4.31 eV below the conduction-band bottom. (−1/−2) lies 3.40 eV above the valence-band top and 2.99 eV below the conduction-band bottom. (−2/−4) lies 4.26 eV above the valence-band top and 2.13 eV below the conduction-band bottom. It takes more than one electron at once (negative U), and there the charge −3 lies 0.22 eV higher.", "Counting from the valence-band top, the study from r²SCAN's energies, in HSE06's gap of 6.38 eV on r²SCAN's structure, has (+2/+1) at 0.96 eV; (+1/0) at 1.74 eV; (0/−1) at 2.31 eV; (−1/−2) at 3.31 eV; (−2/−4) at 4.16 eV.", "At a charge of −4, its 4 nearest O (at first 1.60 to 1.66 Å away) move by 0.2 to 0.9 Å outwards. At a charge of −2, one O atom nearby moves 2.9 Å, into the empty site, and then has 1 O at 1.48 Å, while one other O atom moves 1.6 Å away from the site. At a charge of −1, with one unpaired electron and 97% of the atoms' spin on two O, one O atom nearby moves 1.5 Å, and then has 1 O at 1.32 Å, while 3 other O atoms move 0.8 to 1.1 Å. At a charge of 0, with two unpaired electrons and 89% of the atoms' spin on two O, one O atom nearby moves 1.0 Å towards the site, and then has 1 O at 1.23 Å, while one other O atom moves 0.8 Å. At a charge of +1, with one unpaired electron and 99% of the atoms' spin on three O, one O atom nearby moves 1.8 Å, into the empty site, and then has 2 O at 1.34 Å, while 3 other O atoms move 1.0 to 1.6 Å.", "The defect's own relaxation in HSE06 gained 0.07 eV at +2, 0.05 eV at +1, 0.07 eV at 0, 0.04 eV at −1, 0.03 eV at −2, 0.04 eV at −3 and 0.04 eV at −4.", "At a charge of −2 the defect can capture a hole from the valence-band top, which frees 3.40 eV. The atoms then rearrange, by 11.3 amu^½ Å in mass-weighted distance, and give 2.00 eV to phonons, so the emission peaks at 1.40 eV. Of that relaxation, 0.44 eV is the correction for the cell's size, mostly for the ions' polarisation beyond it. The motion and its forces are only those within the cell. An atom moves by 1.5 Å or more, so that distance is too long if a like site lies nearer. By the forces that set off that motion, the phonons' mean energy is 54 meV, and so the Huang–Rhys factor is 37. That makes the band 0.77 eV wide at half its height in the cold, and 0.88 eV at 300 K. The two states' parabolas cross 0.24 eV up, which is the classical barrier to capture without light. Any error in HSE06's gap passes into these energies. One pair of parabolas doesn't describe so long a move, so the phonons' energy, the Huang–Rhys factor and the barrier can't be trusted. In our one test, HSE06 put the emission of C in GaN 0.6 eV too low.", "At a charge of 0 at least one starting structure didn't settle, or rearranged the whole cell, and is left out. At a charge of −2 or above, the vacancy's holes can bond the anions around it in many ways. So further starting structures brought those anions together, or moved one towards the empty site. The most promising new structures, if any, were also relaxed in r²SCAN, and count where it finds them clearly lower. A still lower one isn't ruled out.", "The charge 0 is stable by only 0.05 eV, which is within this method's error, so it may not be stable at all. In the study in r²SCAN, the last hole at a charge of +2 is bound hardly more deeply, if at all, than one that traps itself in the perfect crystal, which gains 0.98 eV with its self-interaction avoided. So it may belong or pass to the host, and that charge may not be stable. HSE06 often makes so wide a gap too narrow, by a few tenths of an eV or, in the widest, by over 2 eV, so levels may lie further from one edge or both than is given, and one just inside the true gap may be missed.", "The remaining notes are on the crystal's structure and ground state.", "The crystal lies 15 meV per atom above another structure of this formula, one from the Materials Project in space group C2/c."]}, "run_times": {"this_property": ["Our DFT code, r²SCAN single point (20 atoms, 32 k-points): 8 s on 4 vCPUs (AMD EPYC 9R45).", "Our DFT code, HSE06 single point with band energies (20 atoms, 18 k-points, bands at 7 k-points): 71 s on 16 vCPUs (AMD EPYC 9R45).", "Our DFT code, r²SCAN single point with band energies (20 atoms, 64 k-points, bands at 4 k-points): 16 s on 4 vCPUs (Intel Xeon 6975P-C).", "Our DFT code, r²SCAN DFPT Γ-point phonons, permittivity and Born charges with their ground state (20 atoms, 32 k-points, further k-points of its own for the field's response): 47 s on 16 vCPUs (AMD EPYC).", "pydefect, finite-size charge corrections, 68 runs: 2 to 5 s each on 4 vCPUs, summing to 2.9 min.", "Its runs, timed or not, include those on the perfect crystal, and the semilocal search for the defect's structures."]}}